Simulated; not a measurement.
{"formula": "MnNiSb6", "space_group": "C2/m", "property": "Mössbauer parameters", "of": {"nucleus": "121Sb"}, "method": {"name": "r²SCAN", "program": "dft", "known_error": "In our tests its isomer shifts missed 16 measured ones by 0.5 mm/s on average, and its quadrupole couplings missed 83 measured ones of various elements, three of them Sb's, by 10% in the median."}, "notes": ["The parameters are for atoms at rest. Velocities are for the γ ray of 37.13 keV. The coupling is eQVzz, for the ground level's tabulated quadrupole moment Q of −543 mb (Stone, IAEA, INDC(NDS)-0833, 2021). A site's number counts its element's sites in the structure's order.", "The hyperfine field rests on the calculated magnetic order, leaves out its orbital and dipolar parts, and isn't given as a value. At Sb in Pd₂MnSb it was 15% too large (Phys. Rev. C 13, OSTI 7362589).", "The isomer shift is against InSb, from the density at the nucleus by a straight line that is fitted to the measured shifts of 16 sites. In our tests that line put InSb itself at +0.47 mm/s, and not at zero. How well it ranks similar crystals hasn't been tested.", "Spin–orbit coupling is left out, which can move the gradients at and beside Sb. In our tests it moved some heavy elements' by next to nothing, and Bi's in Bi₂Se₃ by over half.", "The gradients are those of the magnetic state, whose order, uneven filling of the orbitals or slight distortion can give a site a gradient or an asymmetry that the structure's symmetry forbids.", "The remaining notes are on the crystal's structure and ground state.", "r²SCAN can give a metal moments that are too large, or that the real one lacks, and can choose the wrong order."], "structure": {"cell": {"a": 13.137, "b": 9.338, "c": 9.366, "beta": 134.62}, "sites": [["Mn", "4e", 0.25, 0.25, 0], ["Ni", "4f", 0.25, 0.25, 0.5], ["Sb", "4i", 0.165, 0, 0.5084], ["Sb", "4i", 0.1529, 0, 0.8065], ["Sb", "8j", -0.0069, 0.3444, 0.6521], ["Sb", "8j", 0.1552, 0.1597, 0.1635]], "relaxed_in": "r²SCAN", "starting_structure": "a calculated one from the Alexandria database"}, "values": {"sites": {"Sb1": {"isomer_shift_mm_per_s": -2.18, "quadrupole_coupling_mm_per_s": 5.57, "Vzz_1e21_V_per_m2": -12.7, "asymmetry": 0.68, "Vzz_axis": "along b", "contact_hyperfine_field_T": null}, "Sb2": {"isomer_shift_mm_per_s": -0.65, "quadrupole_coupling_mm_per_s": 7.74, "Vzz_1e21_V_per_m2": -17.6, "asymmetry": 0.71, "Vzz_axis": "along b", "contact_hyperfine_field_T": null}, "Sb3": {"isomer_shift_mm_per_s": -1.42, "quadrupole_coupling_mm_per_s": 6.91, "Vzz_1e21_V_per_m2": -15.8, "asymmetry": 0.61, "Vzz_axis": "at 38° to its shortest bond (to Ni)", "contact_hyperfine_field_T": null}, "Sb4": {"isomer_shift_mm_per_s": -1.43, "quadrupole_coupling_mm_per_s": 7.26, "Vzz_1e21_V_per_m2": -16.6, "asymmetry": 0.57, "Vzz_axis": "at 41° to its shortest bond (to Ni)", "contact_hyperfine_field_T": null}}, "mean_isomer_shift_mm_per_s": -1.42}, "ground_state": {"method": "r²SCAN", "program": "dft", "energy_above_hull_meV_per_atom": 42, "magnetic_order": "antiferromagnetic"}, "notes_on_the_results": {"notes": ["At Sb1 the calculation gives a contact hyperfine field of zero.", "At Sb2 the calculation gives a contact hyperfine field of zero.", "At Sb3 the calculation gives a contact hyperfine field of size 40.7 T.", "At Sb4 the calculation gives a contact hyperfine field of size 41.8 T.", "By Löwdin's projections, Sb2's valence shell holds 1.73 s and 3.49 p electrons, of which the p orbital along the axis of Vzz holds 1.30 electrons, and the two across it 1.10 each on average; Sb3's valence shell holds 1.77 s and 3.35 p electrons, of which the p orbital along the axis of Vzz holds 1.24 electrons, and the two across it 1.06 each on average; Sb4's valence shell holds 1.77 s and 3.35 p electrons, of which the p orbital along the axis of Vzz holds 1.24 electrons, and the two across it 1.05 each on average. These counts move charge from anions to cations, so they compare only between sites with like neighbours, and to about 0.03 electron. In our tests an imbalance of under 0.2 electron followed the gradient poorly. In a few test crystals an s electron was worth about −19 mm/s of shift, and a p electron +1."]}, "run_times": {"this_property": ["r²SCAN single point with electric field gradients, 2 runs (16 atoms, spin-polarised): 3.3 min (6×6×6 k-mesh) and 6.4 min (500 k-points) on 16 vCPUs.", "r²SCAN single point (16 atoms, 6×6×6 k-mesh, spin-polarised): 3.3 min on 16 vCPUs (AMD EPYC).", "Together these used 3.5 vCPU-hours."]}}